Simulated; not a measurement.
{"formula": "Mn3Sn", "space_group": "Pm-3n", "property": "electric field gradients and quadrupole couplings", "method": {"name": "r²SCAN", "program": "dft", "known_error": "In our tests on 74 crystals, none a known magnet or with a U, 83 quadrupole couplings lay typically 10% from the measured ones, but small ones can be far off, and in four salts with nearly degenerate d orbitals Fe's Mössbauer splittings were mostly 1.6 to 3 times too large."}, "notes": ["The gradients are for atoms at rest. Vzz is the tensor's principal value of largest size. A coupling is the size of eQVzz/h, for the isotope's tabulated quadrupole moment Q (Stone, IAEA, INDC(NDS)-0833, 2021).", "Spin–orbit coupling is left out, which can move the gradients at and beside Sn. In our tests it moved some heavy elements' by next to nothing, and Bi's in Bi₂Se₃ by over half.", "The remaining notes are on the crystal's structure and ground state.", "r²SCAN can give a metal moments that are too large, or that the real one lacks, and can choose the wrong order.", "r²SCAN's large moments on Mn made several metals' volumes over 5% too large in our tests."], "caution": "Some of these results are doubtful; see the notes after them.", "values": {"sites": {"Mn": {"Vzz_1e21_V_per_m2": -5.72, "asymmetry": 0.0, "Vzz_axis": "along ⟨100⟩ (towards a neighbouring Mn)", "isotope": "55Mn", "quadrupole_coupling_size_MHz": 45.6, "highest_NQR_line_MHz": 13.7}, "Sn": {"Vzz_1e21_V_per_m2": 2.89, "asymmetry": 0.25}}}, "structure": {"cell": {"a": 5.118}, "sites": [["Mn", "6c", 0.25, 0, 0.5], ["Sn", "2a", 0, 0, 0]], "relaxed_in": "r²SCAN", "starting_structure": "a calculated one from the Alexandria database"}, "ground_state": {"method": "r²SCAN", "program": "dft", "energy_above_hull_meV_per_atom": 51, "magnetic_order": "ferrimagnetic"}, "notes_on_the_results": {"notes": ["Among the atoms of Mn, Vzz lies along 3 different directions.", "By Löwdin's projections, Mn's d orbitals hold 5.65 electrons, and dxy + dx²−y² − (dxz + dyz)/2 − dz² is −0.25, with z along the axis of Vzz. These counts move charge from anions to cations, so they compare only between sites with like neighbours, and to about 0.03 electron. A positive imbalance makes Vzz more positive, but uneven p orbitals, which aren't counted, often outweigh it.", "At Sn, a coarser mesh of k-points may change the gradient by up to a quarter, or by 0.04 × 10²¹ V/m² where it is small.", "The gradients are those of the magnetic state, whose order, uneven filling of the orbitals or slight distortion can give a site a gradient or an asymmetry that the structure's symmetry forbids. Where it makes a site's atoms differ, the largest is given. Vzz runs from −5.72 to −4.06 at Mn. An NQR line leaves out the hyperfine field of that order, which would split it.", "The remaining notes are on the crystal's structure and ground state.", "The crystal lies 51 meV per atom above another structure of this formula, one built by analogy with a form of Ni₃Sn, in space group Pm-3m.", "Another structure of this formula, a measured one (COD 1522909) in space group P6_3/mmc, lies 34 meV per atom below the crystal.", "In its magnetic order, a distortion strains the crystal by up to 0.9% and shifts atoms by up to 0.03 Å, which is averaged out in the structure that is given."]}, "run_times": {"this_property": ["r²SCAN single point with electric field gradients, 2 runs (8 atoms, spin-polarised): 39 s (1,372 k-points) and 71 s (2,816 k-points) on 16 vCPUs (Intel Xeon).", "r²SCAN single point (8 atoms, 686 k-points, spin-polarised): 2.6 min on 4 vCPUs (Intel Xeon).", "Together these used 40 vCPU-minutes."]}}